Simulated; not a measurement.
{"formula": "K2ZrH6", "space_group": "Ama2", "property": "relaxed structure and formation energy", "method": {"name": "r²SCAN", "program": "dft", "known_error": "On compounds other than oxides and halides in our tests, it missed measured formation enthalpies by 0.06 eV per atom and volumes by 1.6% on average. Its competing phases and elements may have used any of our builds. Put on one zero, their energies agreed within 0.13 meV per atom in nine of ten, but about one magnetic run in fifty ended in another state."}, "notes": ["A learned potential took the relaxation's first steps, and DFT finished it. No distortion of lower symmetry was looked for, except any that an order of spins or orbitals brings, so the crystal may be unstable against one.", "The hull is built from a list of measured and predicted phases of these elements, in the same method. Most of those were relaxed by a learned potential and then loosely by DFT, which in a few left the potential's cell as it was.", "In our tests the cohesive energies of 22 transition metals missed by 0.4 eV per atom on average, and a compound carries its elements' errors in proportion.", "The formation energy leaves out zero-point energy, which matters with so much hydrogen.", "A label such as H1 counts that element's sites, in the structure's order.", "The formation energy is relative to bcc K, ω-Zr (lower in r²SCAN than its usual form) and H₂ molecules.", "The gap in r²SCAN is typically 20 to 30% too narrow, by our tests."], "values": {"formation_energy_eV_per_atom": -0.419, "energy_above_hull_meV_per_atom": 9, "cohesive_energy_eV_per_atom": 2.8, "band_gap_eV": 3.62, "gap_is_direct": false, "least_direct_gap_eV": 3.66, "density_g_per_cm3": 2.46, "volume_Å3_per_atom": 13.17, "magnetic_order": "none", "dimensions_of_bonding": 3, "is_polar": true, "nearest_neighbours_Å": {"Zr–H": 1.94, "H–H": 2.12, "K–H": 2.6}, "neighbours": {"K": "9 H at 2.60 to 2.88 Å", "Zr": "9 H at 1.94 to 2.17 Å", "H1": "2 H at 2.12 Å, 2 Zr at 2.17 Å and 2 K at 2.76 Å", "H2, H3 and H4": "1 Zr at 1.94 to 1.99 Å and 4 K at 2.60 to 2.79 Å", "H5": "2 Zr at 2.03 and 2.07 Å (108° apart) and 2 K at 2.75 and 2.88 Å"}, "shortest_distances_of_other_pairs_Å": {"K–K": 3.16, "Zr–Zr": 3.32, "K–Zr": 3.72}, "lowest_mixture_of_other_formulas": [{"formula": "KZrH5", "space_group": "P4/n", "share_of_atoms": 0.778, "formation_energy_eV_per_atom": -0.413, "structure_is_from": "our own calculations"}, {"formula": "KH", "space_group": "Fm-3m", "share_of_atoms": 0.222, "formation_energy_eV_per_atom": -0.292, "structure_is_from": "the Materials Project"}], "energy_above_that_mixture_meV_per_atom": -33}, "structure": {"cell": {"a": 6.399, "b": 11.488, "c": 6.448}, "sites": [["K", "8c", 0.0034, 0.163, 0], ["Zr", "4b", 0.25, 0.4611, 0.0308], ["H", "4a", 0, 0, 0.3154], ["H", "4b", 0.25, 0.3155, 0.1827], ["H", "4b", 0.25, 0.3284, 0.8329], ["H", "4b", 0.25, 0.4866, 0.3325], ["H", "8c", 0.0518, 0.0941, 0.5938]], "relaxed_in": "r²SCAN", "before_relaxation": {"source": "a guess, made by putting other elements into another crystal's structure, and relaxing or resizing it with learned potentials", "space_group": "Cc", "cell": {"a": 6.38, "b": 11.426, "c": 6.349, "beta": 90.63}, "sites": [["K", "4a", 0, 0.1601, 0], ["K", "4a", 0.0038, 0.1644, 0.5095], ["Zr", "4a", 0.4741, 0.0366, 0.2599], ["H", "4a", 0.1681, 0.0116, 0.2576], ["H", "4a", 0.1726, 0.3284, 0.7581], ["H", "4a", 0.1889, 0.4979, 0.014], ["H", "4a", 0.32, 0.1842, 0.2563], ["H", "4a", 0.4074, 0.0972, 0.5608], ["H", "4a", 0.4083, 0.0964, 0.9584]]}}, "notes_on_the_results": {"notes": ["The crystal's relaxation began in space group Cc with 18 atoms in the primitive cell, and ended within 0.03 Å of the higher symmetry of space group Ama2.", "Through its 9 H, Zr shares faces with 2 Zr. That count leaves out K.", "The crystal lies 9 meV per atom above another structure of this formula, one from our own calculations in space group P-62m. That structure has a formation energy of −0.429 eV per atom and 12.8 Å³ per atom, and is listed with 9 atoms in its primitive cell. On its own mesh of k-points, that structure's gap is 4.0 eV in r²SCAN.", "No moments survive from a start with parallel spins.", "The band gap is indirect, from the zone-boundary point k = (0, 1, 0) to the zone-boundary point k = (0, 0.5, 0.5). The least direct gap lies at the zone-boundary point k = (0, 1, 0). Here k is in the reciprocal axes of the conventional cell."]}, "run_times": {"relaxation_and_ground_state": ["The learned potential PET-MAD, first guess at the structure, which DFT may not use (18 atoms): 11 s on 4 vCPUs (AMD EPYC).", "r²SCAN single point, 2 runs (18 atoms): 20 s (36 k-points, spin-polarised) and 24 s (180 k-points) on 4 vCPUs (Intel Xeon).", "r²SCAN relaxation (18 atoms, 36 k-points, 7 steps): 11 s on 16 vCPUs (AMD EPYC).", "r²SCAN single point with band energies (18 atoms, 36 k-points, bands at 64 k-points): 12 s on 16 vCPUs (Intel Xeon).", "r²SCAN single point with band energies (18 atoms, 36 k-points, bands at 21 k-points): 17 s on 4 vCPUs (Intel Xeon).", "Together these used 11 vCPU-minutes."]}}